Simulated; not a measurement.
{"reaction": "AsFCl2 → AsCl2 + F", "what": "Loss of F from dichlorofluoroarsine as a radical, in the gas", "about": "Each species is calculated as one uncharged molecule in vacuum, in its lowest form found, whatever its form in a real solid, liquid or vapour. Molecules are chosen to fill series, and some have never been made.", "series": ["Loss of F from MFCl2 as a radical, in the gas", "Loss of X from AsCl2X as a radical, in the gas", "Loss of F from AsFZ2 as a radical, in the gas"], "method": {"program": "The DFT code, in Gaussian basis sets, with all electrons and scalar relativity (X2C).", "structures": "Shapes, conformers and spins were searched with the learned potential OrbMol-v2. The lowest few of each spin were then relaxed in PBE0-D3(BJ), which also gave the harmonic vibrations. That used x2c-TZVPPall on C and H, and the energies' basis on other atoms.", "energies": "Single points on those structures, each with a search for lower electronic states, in x2c-TZVPPall (quadruple zeta from K on) with added diffuse functions, and with no counterpoise correction. Open shells are unrestricted, and so is a singlet where that lowers it. Each species has the spin that is lowest in ωB97M-V, which is the main method. ωB97M(2) is a double hybrid.", "CCSD(T)": "On restricted Hartree–Fock orbitals, in x2c-TZVPPall, plus MP2's change on going to x2c-QZVPPall with added diffuse functions. Hf to Hg instead have cc-pwCVTZ-PP and cc-pwCVQZ-PP, with core potentials. The valence is correlated, with any shells just under it, and the rest is frozen. It isn't extrapolated to a complete basis.", "thermal_terms": "An ideal gas at 1 bar, of rigid rotors with PBE0-D3(BJ)'s unscaled harmonic vibrations. The entropy of modes under about 100 cm⁻¹ is damped by Grimme's formula. Only one conformer counts, so entropies and free energies of floppy molecules are rough. All the methods share these terms, and the spin–orbit shift.", "charges_and_bond_orders": "Intrinsic charges and spin populations come from the DFT code's own form of intrinsic atomic orbitals, and bond orders are Wiberg–Mayer indices in similar orbitals.", "spin_orbit_coupling": "Only degenerate radicals' first-order lowering is counted, from their PBE0 orbitals, or for a free atom from the DFT code's built-in PBE atom."}, "check_against_measurements": "On 36 measured main-group bond enthalpies (nearly all to H, halogens or alkyls, and none of them to Ga or In), ωB97M-V is off by a mean of 10 kJ/mol (3.1%), and passes the marks that were set beforehand. Its changes between like molecules are 18% off, and 40 of the 40 clear ones have the right sign. The other methods' mean errors are PBE0-D3(BJ) 4.7% on 39, r²SCAN-D4 5.4% on 39, ωB97M(2) 3.3%, CCSD(T) 3.3% on 38. Cases that the two ωB97M functionals were probably fitted to don't count for those.", "check_of_the_search": "Of 139 random reactions that were searched again, with 2.5 times the effort and other random starts, 0 of 263 species and 2 of 32 saddles came out over 4 kJ/mol lower. The largest fall in a barrier was 41 kJ/mol (13%). The reaction enthalpies moved by a mean of 0.1 kJ/mol (0.04%). That leaves out 1 whose repeat hadn't ended.", "products_less_reactants": {"enthalpy_at_298_K_kJ_per_mol": {"ωB97M-V": 438.6, "PBE0-D3(BJ)": 427.6, "r²SCAN-D4": 439.1, "ωB97M(2)": 441.4, "CCSD(T)": 431.9}, "agreement": "The 5 values agree on its sign. They span 14 kJ/mol, or 3% of ωB97M-V's.", "its_parts_kJ_per_mol": {"ωB97M-V electronic energy": 443.6, "spin–orbit shift": -1.7, "PBE0-D3(BJ) zero-point energy": -6.7, "heating to 298 K": 3.4}, "PBE0-D3(BJ)_entropy_at_298_K_J_per_mol_K": 135, "ωB97M-V_Gibbs_energy_at_1_bar_kJ_per_mol": {"298 K": 398, "500 K": 371, "700 K": 343}, "D3(BJ)_dispersion's_part_of_PBE0's_value_kJ_per_mol": 2.3}, "the_broken_bond_in_PBE0-D3(BJ)": {"ligand": "F", "distances_Å": {"As–F": 1.729}, "bond_order": 0.7, "relaxed_force_constant_N_per_m": 413, "ligand's_intrinsic_charge_e": -0.51, "ligand's_Bader_charge_e": -0.68, "electronic_energy_to_part_the_unrelaxed_fragments_kJ_per_mol": 432, "their_relaxation_afterwards_kJ_per_mol": {"the rest": 0, "the ligand": 0}}, "ceilings_on_the_rate": {"method": "A rough ceiling, as no path was searched: the equilibrium constant, times the rate at which the two products would rejoin if every collision of hard spheres 5 Å across did so, and at most kT/h. A barrier to rejoining, a change of spin or the need to line up makes the real rate lower, perhaps by powers of ten. It's the forward rate alone, in the high-pressure limit, so a small molecule at a reactor's pressure can be far slower, and a surface far faster. The rates aren't checked against measurements, and an error of 10 kJ/mol changes one 8-fold at 300 °C. The methods share their entropies, whose error can be tenfold too, and isn't in the spread.", "200 °C": {"log10_of_the_rate_per_s": {"ωB97M-V": -31.4, "PBE0-D3(BJ)": -30.1, "r²SCAN-D4": -31.4, "ωB97M(2)": -31.7, "CCSD(T)": -30.6}, "spread_across_methods_in_powers_of_ten": 1.5, "in_ωB97M-V": {"set_by": "the products' parting", "ΔH_kJ_per_mol": 439, "log10_of_the_prefactor_of_exp(−ΔH/RT)_per_s": 17.1}}, "300 °C": {"log10_of_the_rate_per_s": {"ωB97M-V": -22.9, "PBE0-D3(BJ)": -21.9, "r²SCAN-D4": -23.0, "ωB97M(2)": -23.2, "CCSD(T)": -22.3}, "spread_across_methods_in_powers_of_ten": 1.3, "in_ωB97M-V": {"set_by": "the products' parting", "ΔH_kJ_per_mol": 439, "log10_of_the_prefactor_of_exp(−ΔH/RT)_per_s": 17.1}}, "400 °C": {"log10_of_the_rate_per_s": {"ωB97M-V": -17.0, "PBE0-D3(BJ)": -16.2, "r²SCAN-D4": -17.1, "ωB97M(2)": -17.3, "CCSD(T)": -16.5}, "spread_across_methods_in_powers_of_ten": 1.1, "in_ωB97M-V": {"set_by": "the products' parting", "ΔH_kJ_per_mol": 439, "log10_of_the_prefactor_of_exp(−ΔH/RT)_per_s": 17.0}}}, "species": [{"species": "AsFCl2", "name": "dichlorofluoroarsine", "formula": "AsCl2F", "spin": "singlet", "starts_relaxed": {"by the learned potential": 16, "by DFT, until clearly higher": 3}, "in_PBE0-D3(BJ)": {"bonds_to_the_centre": [{"ligand": "F", "count": 1, "distances_Å": {"As–F": 1.729}, "bond_order": 0.7, "relaxed_force_constant_N_per_m": 413, "ligand's_intrinsic_charge_e": -0.51}, {"ligand": "Cl", "count": 2, "distances_Å": {"As–Cl": 2.162}, "bond_order": 0.94, "relaxed_force_constant_N_per_m": 234, "ligand's_intrinsic_charge_e": -0.28}], "angles_degrees": {"Cl–As–Cl": [100], "Cl–As–F": [97]}, "centre's_charge_e": {"intrinsic": 1.06, "Bader": 1.62}, "dipole_moment_D": 1.88, "highest_filled_level_eV": -8.95, "orbital_gap_eV": 7.18, "zero_point_energy_kJ_per_mol": 12.6, "entropy_at_298_K_J_per_mol_K": 324, "strongest_harmonic_infrared_bands_[cm⁻¹,km/mol]": [[208, 3], [238, 5], [401, 112], [421, 47], [684, 96]], "atoms_Å": "As 0.000 0.000 0.000; F -1.101 -0.432 -1.261; Cl 1.785 0.106 -1.215; Cl -0.502 2.101 0.099"}}, {"species": "AsCl2", "name": "arsenic dichloride", "formula": "AsCl2", "spin": "doublet", "⟨S²⟩_in_ωB97M-V": 0.753, "starts_relaxed": {"by the learned potential": 8, "by DFT, until clearly higher": 3}, "in_PBE0-D3(BJ)": {"bonds_to_the_centre": [{"ligand": "Cl", "count": 2, "distances_Å": {"As–Cl": 2.158}, "bond_order": 1.02, "relaxed_force_constant_N_per_m": 240, "ligand's_intrinsic_charge_e": -0.25}], "angles_degrees": {"Cl–As–Cl": [101]}, "centre's_charge_e": {"intrinsic": 0.51, "Bader": 0.94}, "centre's_intrinsic_spin_population": 0.87, "dipole_moment_D": 1.55, "highest_filled_level_eV": -6.62, "orbital_gap_eV": 3.27, "zero_point_energy_kJ_per_mol": 5.9, "entropy_at_298_K_J_per_mol_K": 300, "strongest_harmonic_infrared_bands_[cm⁻¹,km/mol]": [[161, 1], [402, 94], [425, 27]], "atoms_Å": "As 0.000 0.000 0.000; Cl -0.636 -0.340 2.035; Cl 1.791 -1.202 -0.069"}}, {"species": "F", "name": "fluorine atom", "formula": "F", "smiles": "[F]", "spin": "doublet", "⟨S²⟩_in_ωB97M-V": 0.752}], "run_times": ["search over shapes, conformers and spins, with the learned potential OrbMol-v2, 2 runs (3 to 4 atoms): 11 to 23 s each on 4 vCPUs (AMD EPYC).", "PBE0-D3(BJ) relaxations and vibrations, in the DFT code, 3 runs (1 to 4 atoms): 4 to 144 s each on 4 vCPUs (AMD EPYC).", "single points in four functionals, with PBE0's charges and bond orders, in the DFT code, 3 runs (1 to 4 atoms): 3 to 49 s each on 4 vCPUs (AMD EPYC).", "CCSD(T) in a triple-zeta basis, and MP2 in a quadruple-zeta one, in the DFT code (4 atoms): 17 s on 8 vCPUs (AMD EPYC).", "CCSD(T) in a triple-zeta basis, and MP2 in a quadruple-zeta one, in the DFT code, 2 runs (1 to 3 atoms): 4 to 23 s each on 4 vCPUs (AMD EPYC).", "PBE0-D3(BJ) single points of the two unrelaxed fragments, in the DFT code (3 atoms): 7 s on 4 vCPUs (AMD EPYC)."]}